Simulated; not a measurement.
{"formula": "Sr3AlSb3", "space_group": "Cmce", "property": "doping limits", "method": {"name": "r²SCAN+rVV10 supercells of the charged native defects, at one k-point, corrected for their size, and set against HSE06's band edges", "program": "VASP 6.6.1, with our DFT code for the band edges and the permittivity, and pydefect 0.10.1 for the correction", "known_error": "Where two crystals' limits differed by 0.75 eV or more, the one with the lower value had reached the higher measured carrier density in 26 of 26 p-type pairs, mostly against three oxides, and 36 of 47 n-type ones, and in wide gaps the limits can be too hopeful by 0.7 eV or more."}, "notes": ["A limit is the Fermi level at which the first of these native defects costs nothing, and says nothing of whether a dopant dissolves or is shallow.", "The remaining notes are on the crystal's structure and ground state.", "Without spin–orbit coupling, a narrow gap in r²SCAN+rVV10 of a compound of Sb, Te, Hg or Tl can be too wide as well as too narrow.", "With spin–orbit coupling a gap in r²SCAN+rVV10 is usually too narrow, so it needn't be nearer the real one than the gap without."], "caution": "The crystal's structure or ground state is in some doubt; see the notes after the results.", "values": {"host_band_gap_eV": 1.02, "p_type_limit_above_valence_band_eV": -0.33, "n_type_limit_below_conduction_band_eV": -0.12, "growth_for_these_limits": "the best for each doping"}, "structure": {"cell": {"a": 20.421, "b": 6.906, "c": 13.524}, "sites": [["Sr", "8f", 0, 0.1888, 0.1466], ["Sr", "16g", 0.1758, 0.1968, 0.8703], ["Al", "8d", 0.4138, 0, 0], ["Sb", "8f", 0, 0.2125, 0.3929], ["Sb", "16g", 0.1605, 0.2115, 0.6223]], "relaxed_in": "r²SCAN+rVV10", "starting_structure": "a calculated one from the Materials Project"}, "ground_state": {"method": "r²SCAN+rVV10", "program": "our DFT code", "energy_above_hull_meV_per_atom": 0, "magnetic_order": "none"}, "notes_on_the_results": {"notes": ["The limits are from vacancies of Sr, Al and Sb; interstitial Sr, Al and Sb; the antisites Sb on Sr, Sb on Al, Sr on Sb, Al on Sr and Al on Sb. Net charges are in brackets, with any spin. With its electrons paired, each is taken at its usual charges, or, if it has none, at growing charges of both signs, up to one that is too great for it, and beyond 4 only as far as its ions' full charges lead. Unpaired electrons are tried where one of those states has a level for them. A listed state needn't be the defect's stable one anywhere in the gap, and at a high charge may include carriers that the host traps beside it. The supercell has 56 atoms, and its images lie 10.8 Å apart. There, at one k-point, VASP relaxed 102 defect structures with PBEsol, and then, with r²SCAN+rVV10, each defect's best at each charge that it held. A relaxation stops, often at its first step in the second functional, once it is predicted to gain under 4 meV more in the first or 8 meV in the second, and that gain is counted. One that runs out of steps may have up to 50 meV left. The size correction (after Kumagai and Oba) uses a static permittivity of 15.0 to 16.7 by axis.", "Aligned by the mean electrostatic potential, HSE06's valence-band top lies 0.18 eV below r²SCAN+rVV10's, and its conduction-band bottom 0.07 eV above r²SCAN+rVV10's, whose gap is 0.77 eV with the supercell's settings. These values leave out spin–orbit coupling, which narrows the ground state's gap by 0.18 eV. The chemical potentials are bounded by the crystal's competing phases, calculated in our DFT code with r²SCAN+rVV10 at 0 K. Any lower form of its own formula is ignored.", "p-type limit: −0.33 eV, counted from the valence-band top into the gap, and so inside the band. Only with the Fermi level there would interstitial Al (3+) cost nothing. This is in the growth that favours p-type doping most, with chemical potentials, counted from the elements at 0 K, of −2.12 eV for Sr, −0.57 eV for Al and −0.20 eV for Sb, in equilibrium with solid SrSb (structure by analogy) and solid Sr₂Sb₃ from the Materials Project.", "In that growth, with the Fermi level at the valence-band top, the formation energies, in the order in which the donors would pin it, are 1.00 eV for interstitial Al (3+), 1.07 eV for Sb on Al (2+), 1.77 eV for interstitial Sb (3+), 1.33 eV for interstitial Al (2+, spin 1/2), 2.05 eV for the Sb vacancy (3+), 1.47 eV for Al on Sr (2+, spin 1/2), 1.56 eV for interstitial Sb (2+, spin 1/2), 1.84 eV for the Sb vacancy (2+, spin 1/2), 1.04 eV for Sb on Sr (+), 4.39 eV for Sr on Sb (4+, spin 1/2), 5.56 eV for Sr on Sb (5+), 1.12 eV for Al on Sr (+), 1.13 eV for Sb on Al (+, spin 1/2), 2.32 eV for interstitial Sr (2+), 3.95 eV for Sr on Sb (3+), 1.48 eV for interstitial Sb (+), 1.88 eV for the Sb vacancy (+), 4.35 eV for Sr on Sb (2+, spin 1/2), 3.18 eV for interstitial Sr (+, spin 1/2) and 5.11 eV for Sr on Sb (+, spin 1). Interstitial Al (3+) has 4 Sb at 2.73 to 2.79 Å and 4 Sr at 3.27 to 3.33 Å.", "n-type limit: −0.12 eV, counted from the conduction-band bottom into the gap, and so inside the band. Only with the Fermi level there would the Al vacancy (3−) cost nothing. By HSE06's edges that is too near the edge to tell whether n-type doping is hindered. This is in the growth that favours n-type doping most, with chemical potentials, counted from the elements at 0 K, of −1.52 eV for Sr, 0.00 eV for Al and −1.00 eV for Sb, in equilibrium with elemental Al and solid Sr₁₁AlSb₉ (structure by analogy).", "In that growth, with the Fermi level at the conduction-band bottom, the formation energies, in the order in which the acceptors would pin it, are 0.35 eV for the Al vacancy (3−), 0.74 eV for the Al vacancy (2−, spin 1/2), 1.29 eV for the Sr vacancy (2−), 2.55 eV for Sb on Sr (3−), 1.71 eV for Al on Sb (2−), 2.38 eV for Sb on Sr (2−, spin 1/2), 1.41 eV for Al on Sb (−, spin 1/2), 2.14 eV for the Sr vacancy (−, spin 1/2), 2.29 eV for Sb on Sr (−), 2.34 eV for the Sb vacancy (−), 2.50 eV for interstitial Sb (−) and 5.44 eV for Sr on Sb (−). Around the Al vacancy (3−), its 4 nearest Sb (at first 2.68 to 2.71 Å away) move about 0.15 Å outwards.", "Sb on Sr (3+) and Sb on Sr (2+) are left out, since each doesn't hold that charge here, and takes electrons from the valence band or from distant atoms. The Sb vacancy (3−), the Sb vacancy (2−), interstitial Sb (3−), interstitial Sb (2−), Sb on Sr (5−), Sb on Sr (4−), Sr on Sb (3−) and Sr on Sb (2−) are left out, since each doesn't hold that charge here, and gives electrons to the conduction band or to distant atoms. A hole or an electron in a wide orbital that is made of a band's own states is taken to move with that band's edge from r²SCAN to HSE06. The formation energies above include that change, which is 0.36 eV for Sr on Sb (5+), 0.18 eV for Al on Sr (2+, spin 1/2), 0.18 eV for the Sr vacancy (−, spin 1/2) and 0.29 eV for Sr on Sb (−).", "The remaining notes are on the crystal's structure and ground state.", "The ground state's band edges weren't searched for again with spin–orbit coupling, so its gap with that may be too wide."]}, "run_times": {"this_property": ["Our DFT code, r²SCAN single point (28 atoms, 12 k-points): 20 s on 4 vCPUs (Intel Xeon).", "Our DFT code, r²SCAN single point (28 atoms, 48 k-points): 72 s on 16 vCPUs (Intel Xeon).", "Our DFT code, r²SCAN single point with band energies, 3 runs (28 atoms): from 20 s (45 k-points, bands at 4 k-points) to 64 s (45 k-points, bands at 49 k-points) on 16 vCPUs (Intel Xeon), summing to 1.9 min.", "Our DFT code, HSE06 single point (28 atoms, 6 k-points): 78 s on 32 vCPUs (Intel Xeon).", "Our DFT code, r²SCAN DFPT Γ-point phonons, permittivity and Born charges with their ground state (28 atoms, 45 k-points, 128-point k-mesh for the field's response in a reduced basis): 33 min on 32 vCPUs (Intel Xeon).", "pydefect, finite-size charge corrections, 135 runs: 2 to 3 s each on 4 vCPUs, summing to 5.4 min.", "Its runs, timed or not, include those on the perfect crystal, and any on an element, but not those behind its hull of competing phases."]}}